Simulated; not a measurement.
{"material": "amorphous Ga₀.₉Mg₀.₁O₁.₄₅ on 4H-SiC", "family": "amorphous insulators on GaN and silicon carbide", "design": {"channel": "4H-SiC", "host": "Ga", "guest": "Mg", "share": 0.1, "nitrogen": 0}, "what": "one periodic stack of amorphous Ga₀.₉Mg₀.₁O₁.₄₅ and 4H-SiC(0001), with two interfaces", "formula": "Ga42Mg5C120H24O80Si120", "method": "Quenched from the melt with the learned potential PET-MAD, and partly relaxed in r²SCAN with the channel's inner planes held. The barriers use this stack's line-up, HSE06 edges for the channel, and dielectric-dependent PBE0 edges for the vibrating glass. The channel is two mirrored halves, whose backs are capped with hydrogen and face each other across a gap.", "check_against_measurements": {"summary": "Barriers for holes were compared with 18 photoemission values from three groups, mostly of simple oxides on GaN. A change of insulator within one group's values was 0.63 eV off, against 1.03 eV for predicting no change, but among the metal oxides alone it was hardly better than predicting no change. Barriers for electrons failed the same check (1.6 eV off, no better than no change), and oxynitrides, the interface's own dipole and the other properties are unchecked.", "properties": {"barrier for holes": {"bar": "missed, with an error in a change of 0.63 eV, where 0.5 was allowed and predicting no change gives 1.03", "least_change_taken_as_resolved": "0.65 eV"}}, "failed": {"barrier for electrons": "an error in a change of 1.63 eV, against a bar of 0.50 and 1.60 for predicting no change"}}, "known_limit": "Against 12 measured cases on GaN and SiC, ten of this method's conduction edges were within about 0.8 eV, as often high as low. MgO's was about 3 eV too low, and that of an oxide of Al and Ti 1.5 eV too high. So a change in the barrier for electrons between insulators was no better than predicting none.", "caveats": ["By our own rule, a cell is partly crystallised if its cations' strongest Bragg peak is over half a perfect crystal's. Glassy ones have 0.15 to 0.4 of it, and some lie between.", "The hybrid's gaps of these glasses can miss those of real films by about 2 eV either way. Silica's is 9.9 eV against a measured 8.9 (Afanas'ev and Stesmans, 2000), and MgO's barriers on GaN are 2.3 eV for holes and 0.1 for electrons, against a measured 1.2 and 2.8 (Supardan and colleagues, 2019)."], "quench_ps": 14.1, "partly_crystallised": false, "strongest_bragg_peak_of_the_cations": 0.228, "barriers_ev": {"electrons": -1.163, "holes": 2.851}, "r2scan_gap_at_one_k_point_ev": 1.726, "largest_force_left_ev_angstrom": 0.047, "structure_from_learned_potential": {"lattice_angstrom": [[9.228, 5.328, 0.0], [-9.228, 5.328, 0.0], [0.0, 0.0, 45.087]], "sites_fractional": [["Si", 0.9957, 0.4982, 0.6082], ["Si", 0.1643, 0.8317, 0.6089], ["Si", 0.9957, 0.0009, 0.6088], ["Si", 0.1638, 0.3346, 0.6073], ["Si", 0.3325, 0.6671, 0.6075], ["Si", 0.3306, 0.1657, 0.6093], ["Si", 0.4969, 0.501, 0.6073], ["Si", 0.6633, 0.833, 0.6072], ["Si", 0.4965, 0.9984, 0.6084], ["Si", 0.664, 0.3323, 0.6081], ["Si", 0.8291, 0.6661, 0.6076], ["Si", 0.8285, 0.1657, 0.6077], ["C", 0.1638, 0.6644, 0.5944], ["C", 0.3312, 0.9993, 0.5946], ["C", 0.1646, 0.1669, 0.5946], ["C", 0.3308, 0.5, 0.5932], ["C", 0.4976, 0.834, 0.5937], ["C", 0.4981, 0.3334, 0.5946], ["C", 0.6644, 0.6672, 0.5934], ["C", 0.8296, 0.0004, 0.5938], ["C", 0.6626, 0.1656, 0.5942], ["C", 0.8305, 0.4999, 0.5941], ["C", 0.9975, 0.8334, 0.5948], ["C", 0.9955, 0.3318, 0.5939], ["Si", 0.166, 0.6661, 0.5524], ["Si", 0.333, 0.9999, 0.5525], ["Si", 0.1665, 0.1667, 0.5525], ["Si", 0.3328, 0.5, 0.5518], ["Si", 0.4994, 0.8336, 0.552], ["Si", 0.4996, 0.3332, 0.5525], ["Si", 0.6664, 0.6669, 0.5518], ["Si", 0.8329, 0.0002, 0.5521], ["Si", 0.6657, 0.1662, 0.5521], ["Si", 0.8328, 0.5001, 0.5522], ["Si", 0.9998, 0.8336, 0.5526], ["Si", 0.9991, 0.3329, 0.552], ["C", 0.1667, 0.5, 0.5381], ["C", 0.3333, 0.8333, 0.5381], ["C", 0.1667, 1.0, 0.5381], ["C", 0.3333, 0.3333, 0.5381], ["C", 0.5, 0.6667, 0.5381], ["C", 0.5, 0.1667, 0.5381], ["C", 0.6667, 0.5, 0.5381], ["C", 0.8333, 0.8333, 0.5381], ["C", 0.6667, 1.0, 0.5381], ["C", 0.8333, 0.3333, 0.5381], ["C", 0.0, 0.6667, 0.5381], ["C", 0.0, 0.1667, 0.5381], ["Si", 0.1667, 0.5, 0.4961], ["Si", 0.3333, 0.8333, 0.4961], ["Si", 0.1667, 1.0, 0.4961], ["Si", 0.3333, 0.3333, 0.4961], ["Si", 0.5, 0.6667, 0.4961], ["Si", 0.5, 0.1667, 0.4961], ["Si", 0.6667, 0.5, 0.4961], ["Si", 0.8333, 0.8333, 0.4961], ["Si", 0.6667, 1.0, 0.4961], ["Si", 0.8333, 0.3333, 0.4961], ["Si", 0.0, 0.6667, 0.4961], ["Si", 0.0, 0.1667, 0.4961], ["C", 0.1667, 0.6667, 0.4821], ["C", 0.3333, 0.0, 0.4821], ["C", 0.1667, 0.1667, 0.4821], ["C", 0.3333, 0.5, 0.4821], ["C", 0.5, 0.8333, 0.4821], ["C", 0.5, 0.3333, 0.4821], ["C", 0.6667, 0.6667, 0.4821], ["C", 0.8333, 0.0, 0.4821], ["C", 0.6667, 0.1667, 0.4821], ["C", 0.8333, 0.5, 0.4821], ["C", 0.0, 0.8333, 0.4821], ["C", 0.0, 0.3333, 0.4821], ["Si", 0.1667, 0.6667, 0.4403], ["Si", 0.3333, 0.0, 0.4403], ["Si", 0.1667, 0.1667, 0.4403], ["Si", 0.3333, 0.5, 0.4403], ["Si", 0.5, 0.8333, 0.4403], ["Si", 0.5, 0.3333, 0.4403], ["Si", 0.6667, 0.6667, 0.4403], ["Si", 0.8333, 0.0, 0.4403], ["Si", 0.6667, 0.1667, 0.4403], ["Si", 0.8333, 0.5, 0.4403], ["Si", 0.0, 0.8333, 0.4403], ["Si", 0.0, 0.3333, 0.4403], ["C", 1.0, 0.5, 0.4264], ["C", 0.1667, 0.8333, 0.4264], ["C", 0.0, 0.0, 0.4264], ["C", 0.1667, 0.3333, 0.4264], ["C", 0.3333, 0.6667, 0.4264], ["C", 0.3333, 0.1667, 0.4264], ["C", 0.5, 0.5, 0.4264], ["C", 0.6667, 0.8333, 0.4264], ["C", 0.5, 1.0, 0.4264], ["C", 0.6667, 0.3333, 0.4264], ["C", 0.8333, 0.6667, 0.4264], ["C", 0.8333, 0.1667, 0.4264], ["Si", 1.0, 0.5, 0.3844], ["Si", 0.1667, 0.8333, 0.3844], ["Si", 0.0, 0.0, 0.3844], ["Si", 0.1667, 0.3333, 0.3844], ["Si", 0.3333, 0.6667, 0.3844], ["Si", 0.3333, 0.1667, 0.3844], ["Si", 0.5, 0.5, 0.3844], ["Si", 0.6667, 0.8333, 0.3844], ["Si", 0.5, 1.0, 0.3844], ["Si", 0.6667, 0.3333, 0.3844], ["Si", 0.8333, 0.6667, 0.3844], ["Si", 0.8333, 0.1667, 0.3844], ["C", 0.1667, 0.6667, 0.3704], ["C", 0.3333, 0.0, 0.3704], ["C", 0.1667, 0.1667, 0.3704], ["C", 0.3333, 0.5, 0.3704], ["C", 0.5, 0.8333, 0.3704], ["C", 0.5, 0.3333, 0.3704], ["C", 0.6667, 0.6667, 0.3704], ["C", 0.8333, 0.0, 0.3704], ["C", 0.6667, 0.1667, 0.3704], ["C", 0.8333, 0.5, 0.3704], ["C", 0.0, 0.8333, 0.3704], ["C", 0.0, 0.3333, 0.3704], ["H", 0.1667, 0.6667, 0.3467], ["H", 0.3333, 0.0, 0.3467], ["H", 0.1667, 0.1667, 0.3467], ["H", 0.3333, 0.5, 0.3467], ["H", 0.5, 0.8333, 0.3467], ["H", 0.5, 0.3333, 0.3467], ["H", 0.6667, 0.6667, 0.3467], ["H", 0.8333, 0.0, 0.3467], ["H", 0.6667, 0.1667, 0.3467], ["H", 0.8333, 0.5, 0.3467], ["H", 0.0, 0.8333, 0.3467], ["H", 0.0, 0.3333, 0.3467], ["Si", 0.0063, 0.5018, 0.9974], ["Si", 0.1698, 0.8401, 0.9991], ["Si", 0.9978, 0.0013, 0.9995], ["Si", 0.1696, 0.3367, 0.9998], ["Si", 0.338, 0.6754, 0.9984], ["Si", 0.3361, 0.1694, 0.0014], ["Si", 0.5046, 0.506, 0.0001], ["Si", 0.668, 0.84, 0.0008], ["Si", 0.5018, 0.0061, 0.0003], ["Si", 0.6688, 0.336, 0.0001], ["Si", 0.8341, 0.6708, 0.9986], ["Si", 0.8369, 0.1713, 0.9995], ["C", 0.1691, 0.6713, 0.0125], ["C", 0.3348, 0.0037, 0.0144], ["C", 0.1677, 0.1686, 0.0136], ["C", 0.3363, 0.5058, 0.013], ["C", 0.5013, 0.8383, 0.0143], ["C", 0.5017, 0.3377, 0.0143], ["C", 0.6688, 0.6714, 0.0137], ["C", 0.8346, 0.0042, 0.0144], ["C", 0.6697, 0.1701, 0.0141], ["C", 0.8382, 0.5042, 0.0123], ["C", 0.0015, 0.8359, 0.0134], ["C", 0.0035, 0.3368, 0.0135], ["Si", 0.1669, 0.6672, 0.055], ["Si", 0.3333, 0.0003, 0.056], ["Si", 0.1666, 0.1669, 0.0557], ["Si", 0.3338, 0.5013, 0.0553], ["Si", 0.5, 0.834, 0.0558], ["Si", 0.5003, 0.3343, 0.056], ["Si", 0.667, 0.6673, 0.0557], ["Si", 0.8336, 0.0009, 0.0559], ["Si", 0.6673, 0.167, 0.0557], ["Si", 0.835, 0.501, 0.0549], ["Si", 0.0001, 0.8334, 0.0554], ["Si", 0.0005, 0.334, 0.0555], ["C", 0.1667, 0.5, 0.0697], ["C", 0.3333, 0.8333, 0.0697], ["C", 0.1667, 1.0, 0.0697], ["C", 0.3333, 0.3333, 0.0697], ["C", 0.5, 0.6667, 0.0697], ["C", 0.5, 0.1667, 0.0697], ["C", 0.6667, 0.5, 0.0697], ["C", 0.8333, 0.8333, 0.0697], ["C", 0.6667, 1.0, 0.0697], ["C", 0.8333, 0.3333, 0.0697], ["C", 0.0, 0.6667, 0.0697], ["C", 0.0, 0.1667, 0.0697], ["Si", 0.1667, 0.5, 0.1117], ["Si", 0.3333, 0.8333, 0.1117], ["Si", 0.1667, 1.0, 0.1117], ["Si", 0.3333, 0.3333, 0.1117], ["Si", 0.5, 0.6667, 0.1117], ["Si", 0.5, 0.1667, 0.1117], ["Si", 0.6667, 0.5, 0.1117], ["Si", 0.8333, 0.8333, 0.1117], ["Si", 0.6667, 1.0, 0.1117], ["Si", 0.8333, 0.3333, 0.1117], ["Si", 0.0, 0.6667, 0.1117], ["Si", 0.0, 0.1667, 0.1117], ["C", 0.1667, 0.6667, 0.1257], ["C", 0.3333, 0.0, 0.1257], ["C", 0.1667, 0.1667, 0.1257], ["C", 0.3333, 0.5, 0.1257], ["C", 0.5, 0.8333, 0.1257], ["C", 0.5, 0.3333, 0.1257], ["C", 0.6667, 0.6667, 0.1257], ["C", 0.8333, 0.0, 0.1257], ["C", 0.6667, 0.1667, 0.1257], ["C", 0.8333, 0.5, 0.1257], ["C", 0.0, 0.8333, 0.1257], ["C", 0.0, 0.3333, 0.1257], ["Si", 0.1667, 0.6667, 0.1675], ["Si", 0.3333, 0.0, 0.1675], ["Si", 0.1667, 0.1667, 0.1675], ["Si", 0.3333, 0.5, 0.1675], ["Si", 0.5, 0.8333, 0.1675], ["Si", 0.5, 0.3333, 0.1675], ["Si", 0.6667, 0.6667, 0.1675], ["Si", 0.8333, 0.0, 0.1675], ["Si", 0.6667, 0.1667, 0.1675], ["Si", 0.8333, 0.5, 0.1675], ["Si", 0.0, 0.8333, 0.1675], ["Si", 0.0, 0.3333, 0.1675], ["C", 1.0, 0.5, 0.1814], ["C", 0.1667, 0.8333, 0.1814], ["C", 0.0, 0.0, 0.1814], ["C", 0.1667, 0.3333, 0.1814], ["C", 0.3333, 0.6667, 0.1814], ["C", 0.3333, 0.1667, 0.1814], ["C", 0.5, 0.5, 0.1814], ["C", 0.6667, 0.8333, 0.1814], ["C", 0.5, 1.0, 0.1814], ["C", 0.6667, 0.3333, 0.1814], ["C", 0.8333, 0.6667, 0.1814], ["C", 0.8333, 0.1667, 0.1814], ["Si", 1.0, 0.5, 0.2234], ["Si", 0.1667, 0.8333, 0.2234], ["Si", 0.0, 0.0, 0.2234], ["Si", 0.1667, 0.3333, 0.2234], ["Si", 0.3333, 0.6667, 0.2234], ["Si", 0.3333, 0.1667, 0.2234], ["Si", 0.5, 0.5, 0.2234], ["Si", 0.6667, 0.8333, 0.2234], ["Si", 0.5, 1.0, 0.2234], ["Si", 0.6667, 0.3333, 0.2234], ["Si", 0.8333, 0.6667, 0.2234], ["Si", 0.8333, 0.1667, 0.2234], ["C", 0.1667, 0.6667, 0.2374], ["C", 0.3333, 0.0, 0.2374], ["C", 0.1667, 0.1667, 0.2374], ["C", 0.3333, 0.5, 0.2374], ["C", 0.5, 0.8333, 0.2374], ["C", 0.5, 0.3333, 0.2374], ["C", 0.6667, 0.6667, 0.2374], ["C", 0.8333, 0.0, 0.2374], ["C", 0.6667, 0.1667, 0.2374], ["C", 0.8333, 0.5, 0.2374], ["C", 0.0, 0.8333, 0.2374], ["C", 0.0, 0.3333, 0.2374], ["H", 0.1667, 0.6667, 0.2611], ["H", 0.3333, 0.0, 0.2611], ["H", 0.1667, 0.1667, 0.2611], ["H", 0.3333, 0.5, 0.2611], ["H", 0.5, 0.8333, 0.2611], ["H", 0.5, 0.3333, 0.2611], ["H", 0.6667, 0.6667, 0.2611], ["H", 0.8333, 0.0, 0.2611], ["H", 0.6667, 0.1667, 0.2611], ["H", 0.8333, 0.5, 0.2611], ["H", 0.0, 0.8333, 0.2611], ["H", 0.0, 0.3333, 0.2611], ["Ga", 0.8406, 0.0184, 0.9403], ["O", 0.1785, 0.4855, 0.6917], ["O", 0.0908, 0.8149, 0.8128], ["O", 0.8834, 0.559, 0.8565], ["O", 0.1819, 0.3377, 0.9632], ["O", 0.6497, 0.9935, 0.6909], ["Ga", 0.7025, 0.1354, 0.7893], ["Ga", 0.9617, 0.0966, 0.7703], ["O", 0.9924, 0.1764, 0.9173], ["Ga", 0.8411, 0.9497, 0.832], ["Ga", 0.4768, 0.8246, 0.6712], ["O", 0.8589, 0.95, 0.7452], ["Mg", 0.002, 0.8441, 0.936], ["Ga", 0.4858, 0.6669, 0.7656], ["O", 0.5032, 0.1767, 0.9101], ["O", 0.2198, 0.659, 0.8408], ["O", 0.0609, 0.4803, 0.7421], ["Ga", 0.8886, 0.5541, 0.8975], ["Ga", 0.049, 0.6481, 0.8314], ["O", 0.8486, 0.1754, 0.9632], ["Ga", 0.4908, 0.0043, 0.8873], ["O", 0.3168, 0.7908, 0.6982], ["Ga", 0.3211, 0.0156, 0.9372], ["Ga", 0.1791, 0.21, 0.8238], ["Ga", 0.4433, 0.1198, 0.8204], ["Mg", 0.031, 0.412, 0.7839], ["O", 0.5351, 0.6831, 0.9116], ["Ga", 0.4967, 0.4873, 0.7188], ["O", 0.8567, 0.3691, 0.9112], ["O", 0.5501, 0.9004, 0.8633], ["O", 0.9835, 0.0039, 0.6443], ["Ga", 0.6634, 0.6773, 0.6688], ["O", 0.0376, 0.7074, 0.9128], ["O", 0.3401, 0.1722, 0.9639], ["O", 0.3718, 0.3605, 0.9079], ["Ga", 0.5944, 0.2671, 0.7331], ["O", 0.1632, 0.356, 0.6434], ["Ga", 0.5084, 0.8587, 0.9419], ["O", 0.5071, 0.9963, 0.6455], ["O", 0.4477, 0.9612, 0.8023], ["O", 0.6929, 0.5524, 0.8068], ["O", 0.2522, 0.7459, 0.7589], ["O", 0.6606, 0.8311, 0.6439], ["O", 0.4896, 0.0047, 0.9641], ["O", 0.4946, 0.5146, 0.6434], ["O", 0.144, 0.1994, 0.7533], ["O", 0.8292, 0.3597, 0.6923], ["Ga", 0.6979, 0.9068, 0.7227], ["Ga", 0.164, 0.8147, 0.6836], ["Ga", 0.5902, 0.5694, 0.8421], ["O", 0.0052, 0.054, 0.8082], ["Mg", 0.9586, 0.8628, 0.719], ["O", 0.4599, 0.3193, 0.7448], ["Ga", 0.2973, 0.177, 0.7636], ["O", 0.2187, 0.2003, 0.8627], ["Ga", 0.9211, 0.5019, 0.7239], ["O", 0.9472, 0.7327, 0.7539], ["O", 0.6468, 0.2387, 0.8143], ["O", 0.4048, 0.5303, 0.8573], ["O", 0.3496, 0.6977, 0.962], ["O", 0.168, 0.9817, 0.6986], ["O", 0.977, 0.4858, 0.6447], ["O", 0.7013, 0.5085, 0.9121], ["O", 0.6641, 0.8513, 0.9643], ["Ga", 0.517, 0.8582, 0.824], ["O", 0.1861, 0.5049, 0.9114], ["O", 0.1766, 0.8556, 0.9625], ["Ga", 0.2431, 0.6241, 0.7249], ["O", 0.3435, 0.5311, 0.7411], ["O", 0.8081, 0.6501, 0.6443], ["O", 0.8223, 0.1659, 0.6452], ["O", 0.1659, 0.8253, 0.6441], ["Ga", 0.7621, 0.5967, 0.7681], ["O", 0.7563, 0.4375, 0.747], ["Ga", 0.3308, 0.4969, 0.6663], ["O", 0.5062, 0.5029, 0.9628], ["Ga", 0.7533, 0.4327, 0.827], ["O", 0.589, 0.1169, 0.7549], ["O", 0.703, 0.7656, 0.8496], ["O", 0.335, 0.1657, 0.6447], ["Ga", 0.0137, 0.3529, 0.932], ["O", 0.4548, 0.6756, 0.8057], ["O", 0.9791, 0.6576, 0.6966], ["Ga", 0.8073, 0.5028, 0.669], ["O", 0.5408, 0.8464, 0.7487], ["O", 0.6601, 0.9825, 0.9148], ["O", 0.6727, 0.3273, 0.6449], ["O", 0.5116, 0.1807, 0.6967], ["O", 0.6576, 0.3285, 0.9651], ["O", 0.8154, 0.8401, 0.9172], ["Ga", 0.3392, 0.3331, 0.9474], ["O", 0.17, 0.3725, 0.8103], ["Ga", 0.0014, 0.353, 0.67], ["Ga", 0.6437, 0.1618, 0.6703], ["Mg", 0.1803, 0.6746, 0.9336], ["O", 0.6235, 0.6278, 0.7493], ["O", 0.5686, 0.3921, 0.8536], ["O", 0.3472, 0.6713, 0.6439], ["Mg", 0.1528, 0.318, 0.7186], ["O", 0.3307, 0.1954, 0.8048], ["O", 0.8261, 0.6812, 0.9626], ["O", 0.7072, 0.9765, 0.8089], ["Ga", 0.4186, 0.9321, 0.7592], ["O", 0.4951, 0.6596, 0.6901], ["O", 0.9803, 0.9911, 0.9637], ["O", 0.3628, 0.8793, 0.9159], ["O", 0.7972, 0.8519, 0.693], ["O", 0.9782, 0.1932, 0.6929], ["O", 0.3324, 0.3414, 0.695], ["Ga", 0.6756, 0.6473, 0.9345], ["O", 0.4114, 0.0844, 0.8597], ["O", 0.8857, 0.2156, 0.7749], ["O", 0.9309, 0.4924, 0.8053], ["O", 0.1719, 0.0267, 0.9142], ["O", 0.2728, 0.9941, 0.7587], ["O", 0.6631, 0.529, 0.6933], ["Ga", 0.3247, 0.1613, 0.6845], ["Ga", 0.3584, 0.5283, 0.8981], ["Ga", 0.0744, 0.0997, 0.892], ["O", 0.0295, 0.4983, 0.9614], ["Ga", 0.6772, 0.3273, 0.9264], ["O", 0.898, 0.0145, 0.8693], ["Ga", 0.124, 0.8102, 0.7741], ["Ga", 0.4161, 0.2523, 0.8788], ["Ga", 0.2856, 0.5437, 0.8296], ["Ga", 0.863, 0.0285, 0.6696], ["Ga", 0.6942, 0.8601, 0.8876]]}, "structure_after_r2scan": {"lattice_angstrom": [[9.228, 5.328, 0.0], [-9.228, 5.328, 0.0], [0.0, 0.0, 45.087]], "sites_fractional": [["Si", 0.9965, 0.4962, 0.6082], ["Si", 0.165, 0.8295, 0.6089], ["Si", 0.9961, 0.9983, 0.6089], ["Si", 0.1641, 0.3319, 0.6072], ["Si", 0.3327, 0.6642, 0.6075], ["Si", 0.3312, 0.1631, 0.6092], ["Si", 0.4974, 0.4979, 0.6071], ["Si", 0.6636, 0.8301, 0.6072], ["Si", 0.4967, 0.9952, 0.6082], ["Si", 0.6643, 0.3296, 0.6079], ["Si", 0.8297, 0.6632, 0.6076], ["Si", 0.8288, 0.1633, 0.6075], ["C", 0.1643, 0.6625, 0.5946], ["C", 0.3315, 0.9969, 0.5946], ["C", 0.1649, 0.1645, 0.5948], ["C", 0.3311, 0.4975, 0.5933], ["C", 0.4978, 0.8311, 0.5938], ["C", 0.4985, 0.331, 0.5946], ["C", 0.665, 0.6648, 0.5936], ["C", 0.8298, 0.998, 0.594], ["C", 0.6627, 0.163, 0.5942], ["C", 0.8311, 0.4975, 0.5941], ["C", 0.998, 0.8312, 0.5951], ["C", 0.9959, 0.3297, 0.5941], ["Si", 0.1661, 0.6657, 0.5524], ["Si", 0.333, 0.9994, 0.5525], ["Si", 0.1665, 0.1661, 0.5525], ["Si", 0.3329, 0.4995, 0.5518], ["Si", 0.4995, 0.8331, 0.5519], ["Si", 0.4997, 0.3328, 0.5523], ["Si", 0.6665, 0.6665, 0.5518], ["Si", 0.8328, 0.9998, 0.5521], ["Si", 0.6656, 0.1658, 0.5521], ["Si", 0.833, 0.4997, 0.5521], ["Si", 0.9998, 0.8331, 0.5526], ["Si", 0.9992, 0.3326, 0.552], ["C", 0.1667, 0.5, 0.5381], ["C", 0.3333, 0.8333, 0.5381], ["C", 0.1667, 1.0, 0.5381], ["C", 0.3333, 0.3333, 0.5381], ["C", 0.5, 0.6667, 0.5381], ["C", 0.5, 0.1667, 0.5381], ["C", 0.6667, 0.5, 0.5381], ["C", 0.8333, 0.8333, 0.5381], ["C", 0.6667, 1.0, 0.5381], ["C", 0.8333, 0.3333, 0.5381], ["C", 0.0, 0.6667, 0.5381], ["C", 0.0, 0.1667, 0.5381], ["Si", 0.1667, 0.5, 0.4961], ["Si", 0.3333, 0.8333, 0.4961], ["Si", 0.1667, 1.0, 0.4961], ["Si", 0.3333, 0.3333, 0.4961], ["Si", 0.5, 0.6667, 0.4961], ["Si", 0.5, 0.1667, 0.4961], ["Si", 0.6667, 0.5, 0.4961], ["Si", 0.8333, 0.8333, 0.4961], ["Si", 0.6667, 1.0, 0.4961], ["Si", 0.8333, 0.3333, 0.4961], ["Si", 0.0, 0.6667, 0.4961], ["Si", 0.0, 0.1667, 0.4961], ["C", 0.1667, 0.6667, 0.4821], ["C", 0.3333, 0.0, 0.4821], ["C", 0.1667, 0.1667, 0.4821], ["C", 0.3333, 0.5, 0.4821], ["C", 0.5, 0.8333, 0.4821], ["C", 0.5, 0.3333, 0.4821], ["C", 0.6667, 0.6667, 0.4821], ["C", 0.8333, 0.0, 0.4821], ["C", 0.6667, 0.1667, 0.4821], ["C", 0.8333, 0.5, 0.4821], ["C", 0.0, 0.8333, 0.4821], ["C", 0.0, 0.3333, 0.4821], ["Si", 0.1667, 0.6667, 0.4403], ["Si", 0.3333, 0.0, 0.4403], ["Si", 0.1667, 0.1667, 0.4403], ["Si", 0.3333, 0.5, 0.4403], ["Si", 0.5, 0.8333, 0.4403], ["Si", 0.5, 0.3333, 0.4403], ["Si", 0.6667, 0.6667, 0.4403], ["Si", 0.8333, 0.0, 0.4403], ["Si", 0.6667, 0.1667, 0.4403], ["Si", 0.8333, 0.5, 0.4403], ["Si", 0.0, 0.8333, 0.4403], ["Si", 0.0, 0.3333, 0.4403], ["C", 1.0, 0.5, 0.4264], ["C", 0.1667, 0.8333, 0.4264], ["C", 0.0, 0.0, 0.4264], ["C", 0.1667, 0.3333, 0.4264], ["C", 0.3333, 0.6667, 0.4264], ["C", 0.3333, 0.1667, 0.4264], ["C", 0.5, 0.5, 0.4264], ["C", 0.6667, 0.8333, 0.4264], ["C", 0.5, 1.0, 0.4264], ["C", 0.6667, 0.3333, 0.4264], ["C", 0.8333, 0.6667, 0.4264], ["C", 0.8333, 0.1667, 0.4264], ["Si", 1.0, 0.5, 0.3844], ["Si", 0.1667, 0.8333, 0.3844], ["Si", 0.0, 0.0, 0.3844], ["Si", 0.1667, 0.3333, 0.3844], ["Si", 0.3333, 0.6667, 0.3844], ["Si", 0.3333, 0.1667, 0.3844], ["Si", 0.5, 0.5, 0.3844], ["Si", 0.6667, 0.8333, 0.3844], ["Si", 0.5, 1.0, 0.3844], ["Si", 0.6667, 0.3333, 0.3844], ["Si", 0.8333, 0.6667, 0.3844], ["Si", 0.8333, 0.1667, 0.3844], ["C", 0.1667, 0.6667, 0.3704], ["C", 0.3333, 0.0, 0.3704], ["C", 0.1667, 0.1667, 0.3704], ["C", 0.3333, 0.5, 0.3704], ["C", 0.5, 0.8333, 0.3704], ["C", 0.5, 0.3333, 0.3704], ["C", 0.6667, 0.6667, 0.3704], ["C", 0.8333, 0.0, 0.3704], ["C", 0.6667, 0.1667, 0.3704], ["C", 0.8333, 0.5, 0.3704], ["C", 0.0, 0.8333, 0.3704], ["C", 0.0, 0.3333, 0.3704], ["H", 0.1667, 0.6667, 0.3467], ["H", 0.3333, 0.0, 0.3467], ["H", 0.1667, 0.1667, 0.3467], ["H", 0.3333, 0.5, 0.3467], ["H", 0.5, 0.8333, 0.3467], ["H", 0.5, 0.3333, 0.3467], ["H", 0.6667, 0.6667, 0.3467], ["H", 0.8333, 0.0, 0.3467], ["H", 0.6667, 0.1667, 0.3467], ["H", 0.8333, 0.5, 0.3467], ["H", 0.0, 0.8333, 0.3467], ["H", 0.0, 0.3333, 0.3467], ["Si", 0.0064, 0.4996, 0.9976], ["Si", 0.1693, 0.8373, 0.9995], ["Si", 0.9982, 0.9989, 0.9998], ["Si", 0.1693, 0.3343, 0.9999], ["Si", 0.3379, 0.673, 0.9988], ["Si", 0.3356, 0.167, 0.0015], ["Si", 0.5041, 0.5034, 0.0001], ["Si", 0.6682, 0.839, 0.001], ["Si", 0.5014, 0.0047, 0.0008], ["Si", 0.6688, 0.334, 0.0001], ["Si", 0.8335, 0.6683, 0.9988], ["Si", 0.8373, 0.1692, 0.9995], ["C", 0.169, 0.6692, 0.0125], ["C", 0.3344, 0.0018, 0.0145], ["C", 0.1676, 0.1667, 0.0136], ["C", 0.3361, 0.5036, 0.0129], ["C", 0.5014, 0.8369, 0.0143], ["C", 0.5017, 0.3357, 0.0141], ["C", 0.6682, 0.6699, 0.0134], ["C", 0.835, 0.0027, 0.0144], ["C", 0.6701, 0.1685, 0.0139], ["C", 0.838, 0.5022, 0.0122], ["C", 0.0012, 0.8335, 0.0134], ["C", 0.0033, 0.3347, 0.0135], ["Si", 0.1667, 0.6668, 0.0551], ["Si", 0.3332, 0.0001, 0.0561], ["Si", 0.1664, 0.1664, 0.0557], ["Si", 0.3338, 0.5009, 0.0554], ["Si", 0.5, 0.8338, 0.0559], ["Si", 0.5002, 0.3338, 0.0559], ["Si", 0.6668, 0.667, 0.0557], ["Si", 0.8335, 0.0006, 0.0559], ["Si", 0.6675, 0.1667, 0.0557], ["Si", 0.8349, 0.5006, 0.0549], ["Si", 0.0001, 0.8329, 0.0554], ["Si", 0.0004, 0.3336, 0.0555], ["C", 0.1667, 0.5, 0.0697], ["C", 0.3333, 0.8333, 0.0697], ["C", 0.1667, 1.0, 0.0697], ["C", 0.3333, 0.3333, 0.0697], ["C", 0.5, 0.6667, 0.0697], ["C", 0.5, 0.1667, 0.0697], ["C", 0.6667, 0.5, 0.0697], ["C", 0.8333, 0.8333, 0.0697], ["C", 0.6667, 1.0, 0.0697], ["C", 0.8333, 0.3333, 0.0697], ["C", 0.0, 0.6667, 0.0697], ["C", 0.0, 0.1667, 0.0697], ["Si", 0.1667, 0.5, 0.1117], ["Si", 0.3333, 0.8333, 0.1117], ["Si", 0.1667, 1.0, 0.1117], ["Si", 0.3333, 0.3333, 0.1117], ["Si", 0.5, 0.6667, 0.1117], ["Si", 0.5, 0.1667, 0.1117], ["Si", 0.6667, 0.5, 0.1117], ["Si", 0.8333, 0.8333, 0.1117], ["Si", 0.6667, 1.0, 0.1117], ["Si", 0.8333, 0.3333, 0.1117], ["Si", 0.0, 0.6667, 0.1117], ["Si", 0.0, 0.1667, 0.1117], ["C", 0.1667, 0.6667, 0.1257], ["C", 0.3333, 0.0, 0.1257], ["C", 0.1667, 0.1667, 0.1257], ["C", 0.3333, 0.5, 0.1257], ["C", 0.5, 0.8333, 0.1257], ["C", 0.5, 0.3333, 0.1257], ["C", 0.6667, 0.6667, 0.1257], ["C", 0.8333, 0.0, 0.1257], ["C", 0.6667, 0.1667, 0.1257], ["C", 0.8333, 0.5, 0.1257], ["C", 0.0, 0.8333, 0.1257], ["C", 0.0, 0.3333, 0.1257], ["Si", 0.1667, 0.6667, 0.1675], ["Si", 0.3333, 0.0, 0.1675], ["Si", 0.1667, 0.1667, 0.1675], ["Si", 0.3333, 0.5, 0.1675], ["Si", 0.5, 0.8333, 0.1675], ["Si", 0.5, 0.3333, 0.1675], ["Si", 0.6667, 0.6667, 0.1675], ["Si", 0.8333, 0.0, 0.1675], ["Si", 0.6667, 0.1667, 0.1675], ["Si", 0.8333, 0.5, 0.1675], ["Si", 0.0, 0.8333, 0.1675], ["Si", 0.0, 0.3333, 0.1675], ["C", 1.0, 0.5, 0.1814], ["C", 0.1667, 0.8333, 0.1814], ["C", 0.0, 0.0, 0.1814], ["C", 0.1667, 0.3333, 0.1814], ["C", 0.3333, 0.6667, 0.1814], ["C", 0.3333, 0.1667, 0.1814], ["C", 0.5, 0.5, 0.1814], ["C", 0.6667, 0.8333, 0.1814], ["C", 0.5, 1.0, 0.1814], ["C", 0.6667, 0.3333, 0.1814], ["C", 0.8333, 0.6667, 0.1814], ["C", 0.8333, 0.1667, 0.1814], ["Si", 1.0, 0.5, 0.2234], ["Si", 0.1667, 0.8333, 0.2234], ["Si", 0.0, 0.0, 0.2234], ["Si", 0.1667, 0.3333, 0.2234], ["Si", 0.3333, 0.6667, 0.2234], ["Si", 0.3333, 0.1667, 0.2234], ["Si", 0.5, 0.5, 0.2234], ["Si", 0.6667, 0.8333, 0.2234], ["Si", 0.5, 1.0, 0.2234], ["Si", 0.6667, 0.3333, 0.2234], ["Si", 0.8333, 0.6667, 0.2234], ["Si", 0.8333, 0.1667, 0.2234], ["C", 0.1667, 0.6667, 0.2374], ["C", 0.3333, 0.0, 0.2374], ["C", 0.1667, 0.1667, 0.2374], ["C", 0.3333, 0.5, 0.2374], ["C", 0.5, 0.8333, 0.2374], ["C", 0.5, 0.3333, 0.2374], ["C", 0.6667, 0.6667, 0.2374], ["C", 0.8333, 0.0, 0.2374], ["C", 0.6667, 0.1667, 0.2374], ["C", 0.8333, 0.5, 0.2374], ["C", 0.0, 0.8333, 0.2374], ["C", 0.0, 0.3333, 0.2374], ["H", 0.1667, 0.6667, 0.2611], ["H", 0.3333, 0.0, 0.2611], ["H", 0.1667, 0.1667, 0.2611], ["H", 0.3333, 0.5, 0.2611], ["H", 0.5, 0.8333, 0.2611], ["H", 0.5, 0.3333, 0.2611], ["H", 0.6667, 0.6667, 0.2611], ["H", 0.8333, 0.0, 0.2611], ["H", 0.6667, 0.1667, 0.2611], ["H", 0.8333, 0.5, 0.2611], ["H", 0.0, 0.8333, 0.2611], ["H", 0.0, 0.3333, 0.2611], ["Ga", 0.843, 0.0112, 0.941], ["O", 0.1816, 0.4741, 0.6921], ["O", 0.0925, 0.7942, 0.8124], ["O", 0.8874, 0.5409, 0.8568], ["O", 0.1804, 0.3327, 0.9631], ["O", 0.6583, 0.9856, 0.6909], ["Ga", 0.7075, 0.119, 0.7894], ["Ga", 0.9669, 0.0784, 0.77], ["O", 0.992, 0.167, 0.917], ["Ga", 0.8442, 0.9332, 0.8323], ["Ga", 0.4833, 0.8178, 0.6706], ["O", 0.8634, 0.9302, 0.7452], ["Mg", 0.0021, 0.8356, 0.9366], ["Ga", 0.4904, 0.654, 0.7652], ["O", 0.5027, 0.1675, 0.9107], ["O", 0.2227, 0.6393, 0.84], ["O", 0.0634, 0.4751, 0.7423], ["Ga", 0.8907, 0.5422, 0.8978], ["Ga", 0.0512, 0.6278, 0.8312], ["O", 0.8509, 0.1713, 0.963], ["Ga", 0.4958, 0.99, 0.888], ["O", 0.3227, 0.7814, 0.6984], ["Ga", 0.3207, 0.0093, 0.9377], ["Ga", 0.1827, 0.1914, 0.8234], ["Ga", 0.4479, 0.1041, 0.8207], ["Mg", 0.0336, 0.3947, 0.7831], ["O", 0.539, 0.6678, 0.9104], ["Ga", 0.5009, 0.4728, 0.7186], ["O", 0.8575, 0.3581, 0.9118], ["O", 0.5453, 0.8781, 0.8633], ["O", 0.9825, 0.9993, 0.6445], ["Ga", 0.6647, 0.6675, 0.6684], ["O", 0.037, 0.6973, 0.9131], ["O", 0.3385, 0.1673, 0.964], ["O", 0.3698, 0.3476, 0.9079], ["Ga", 0.6018, 0.2539, 0.7326], ["O", 0.1636, 0.3517, 0.6435], ["Ga", 0.5071, 0.8583, 0.9432], ["O", 0.5088, 0.99, 0.6455], ["O", 0.4515, 0.9459, 0.8023], ["O", 0.6973, 0.5367, 0.8075], ["O", 0.261, 0.7327, 0.7591], ["O", 0.6605, 0.8257, 0.6441], ["O", 0.4883, 0.0029, 0.9644], ["O", 0.4961, 0.5095, 0.6435], ["O", 0.1487, 0.1847, 0.753], ["O", 0.8373, 0.3591, 0.6926], ["Ga", 0.7044, 0.8942, 0.7224], ["Ga", 0.1736, 0.8099, 0.6834], ["Ga", 0.5953, 0.5543, 0.8426], ["O", 0.0079, 0.0359, 0.8081], ["Mg", 0.9595, 0.8394, 0.7178], ["O", 0.4639, 0.3026, 0.7441], ["Ga", 0.3017, 0.1608, 0.763], ["O", 0.2211, 0.184, 0.8626], ["Ga", 0.9265, 0.5017, 0.7242], ["O", 0.9502, 0.7112, 0.754], ["O", 0.6514, 0.2218, 0.8146], ["O", 0.4085, 0.5151, 0.8568], ["O", 0.3508, 0.6941, 0.9622], ["O", 0.1787, 0.9762, 0.6989], ["O", 0.9785, 0.4822, 0.645], ["O", 0.704, 0.4993, 0.9121], ["O", 0.6652, 0.8542, 0.9643], ["Ga", 0.5184, 0.8413, 0.824], ["O", 0.1891, 0.4954, 0.9116], ["O", 0.1758, 0.8505, 0.9627], ["Ga", 0.2469, 0.6114, 0.7248], ["O", 0.3477, 0.5186, 0.7409], ["O", 0.809, 0.6442, 0.6444], ["O", 0.8221, 0.1629, 0.6454], ["O", 0.169, 0.8221, 0.6442], ["Ga", 0.7641, 0.5793, 0.7687], ["O", 0.7595, 0.4234, 0.7473], ["Ga", 0.3332, 0.4915, 0.6659], ["O", 0.5051, 0.4984, 0.9626], ["Ga", 0.7564, 0.4151, 0.8274], ["O", 0.5935, 0.1045, 0.7552], ["O", 0.7073, 0.7502, 0.8499], ["O", 0.338, 0.1623, 0.6446], ["Ga", 0.0155, 0.3436, 0.9332], ["O", 0.4587, 0.6608, 0.8052], ["O", 0.9862, 0.6591, 0.697], ["Ga", 0.8113, 0.4954, 0.6681], ["O", 0.5496, 0.8353, 0.7488], ["O", 0.652, 0.9724, 0.9138], ["O", 0.6746, 0.3227, 0.6448], ["O", 0.5195, 0.1713, 0.6961], ["O", 0.6576, 0.3264, 0.965], ["O", 0.8142, 0.8337, 0.9177], ["Ga", 0.3385, 0.3276, 0.9475], ["O", 0.1743, 0.3539, 0.8098], ["Ga", 0.0034, 0.3465, 0.67], ["Ga", 0.6482, 0.1549, 0.6688], ["Mg", 0.1817, 0.6666, 0.9339], ["O", 0.6256, 0.6097, 0.75], ["O", 0.5712, 0.3763, 0.854], ["O", 0.3487, 0.6657, 0.6441], ["Mg", 0.1561, 0.3006, 0.7174], ["O", 0.3348, 0.1782, 0.8045], ["O", 0.8256, 0.6763, 0.9627], ["O", 0.71, 0.9609, 0.8096], ["Ga", 0.4247, 0.9192, 0.7591], ["O", 0.4984, 0.6523, 0.69], ["O", 0.9811, 0.9856, 0.9639], ["O", 0.3609, 0.8707, 0.9164], ["O", 0.8003, 0.8395, 0.6927], ["O", 0.9781, 0.1841, 0.6927], ["O", 0.3378, 0.3318, 0.6949], ["Ga", 0.676, 0.6358, 0.9344], ["O", 0.4195, 0.0717, 0.8601], ["O", 0.89, 0.1969, 0.7746], ["O", 0.9326, 0.471, 0.8056], ["O", 0.1705, 0.0157, 0.9142], ["O", 0.2759, 0.9774, 0.759], ["O", 0.667, 0.5205, 0.6933], ["Ga", 0.3324, 0.1538, 0.6841], ["Ga", 0.3596, 0.5162, 0.8975], ["Ga", 0.0744, 0.0892, 0.892], ["O", 0.0315, 0.4939, 0.9616], ["Ga", 0.6777, 0.3176, 0.9267], ["O", 0.899, 0.0032, 0.8692], ["Ga", 0.1292, 0.7925, 0.7739], ["Ga", 0.4177, 0.2378, 0.8793], ["Ga", 0.2906, 0.5259, 0.8285], ["Ga", 0.8593, 0.019, 0.6696], ["Ga", 0.6902, 0.845, 0.8878]]}, "definitions": "The barrier for holes is the channel's valence edge less the insulator's, and that for electrons is the insulator's conduction edge less the channel's. By our own rule, the glass's valence edge passes over one filled level for every 20 anions, which in oxides usually puts it 0.2 to 0.7 eV under the highest, and with nitrogen can put it further. Its conduction edge passes over up to as many empty levels that are spread over fewer than ten atoms.", "run_times": ["r²SCAN and HSE06 on the channel's crystal (8 atoms): 8 s on 16 vCPUs (Intel Xeon).", "melt, quench and vibrations of the glass with PET-MAD, 6 runs (125 atoms): 1,055 to 1,255 s each on 4 vCPUs (Intel Xeon).", "r²SCAN relaxation of the glass in the DFT code, 6 runs (125 atoms): 165 to 654 s each on 16 vCPUs (AMD EPYC, Intel Xeon).", "levels of the glass in the DFT code, once with HSE06 and twice with dielectric-dependent PBE0, 6 runs (125 atoms): 412 to 789 s each on 16 vCPUs (AMD EPYC, Intel Xeon).", "melt and quench of the insulator on the channel with PET-MAD, 10 runs (295 atoms): 1,247 to 1,895 s each on 16 vCPUs (AMD EPYC, Intel Xeon).", "r²SCAN relaxation of the stack in the DFT code, 10 runs (391 atoms): 173 to 507 s each on 16 vCPUs (AMD EPYC, Intel Xeon)."]}